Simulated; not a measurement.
{"formula": "NbCo4Ga3", "space_group": "R-3m", "property": "magnetic ground state among collinear orders", "method": {"name": "r²SCAN", "program": "dft", "known_error": "On metals of V to Ni other than oxides and halides in our tests, it told rightly whether a magnet has a net moment or is an antiferromagnet in 82 of 96, made strong magnets' net moments 14% too large on average, and gave moments to 13 of 22 that have no magnetic order. Its competing phases and elements may have used one too. Put on one zero, their energies agreed within 0.13 meV per atom in nine of ten, but about one magnetic run in fifty ended in another state."}, "notes": ["The moments are spins alone, and a site's is that within a sphere whose radius is about 0.4 of its atom's shortest bond.", "A label such as Co1 counts that element's sites, in the structure's order.", "The polarisation is averaged over about 0.1 eV.", "Moments that are too large can reverse the polarisation's sign, as they do in iron.", "r²SCAN puts the magnetic metals Cr, Fe and Co too low in energy beside many of their compounds, so one that has been made can seem unstable, most of all where that element is among its competing phases.", "In our tests r²SCAN made most magnetic metals' net moments too large, a few by over half. A weak moment can be several times too large, and even a large one may not be real."], "caution": "Some of these results are doubtful; see the notes after them.", "structure": {"cell": {"a": 4.132, "c": 20.056}, "sites": [["Nb", "3a", 0, 0, 0], ["Co", "6c", 0, 0, 0.1258], ["Co", "6c", 0, 0, 0.3761], ["Ga", "3b", 0, 0, 0.5], ["Ga", "6c", 0, 0, 0.2502]], "relaxed_in": "r²SCAN", "starting_structure": "a calculated one from the Alexandria database"}, "values": {"magnetic_order": "ferromagnetic", "kind_of_order_is_decided_in_this_method": true, "net_moment_μB_per_formula_unit": 2.59, "magnetisation_T": 0.31, "site_moments_μB": {"Nb": -0.11, "Co1": 0.72, "Co2": 0.91, "Ga1": -0.03}, "spin_polarisation_at_fermi_level_percent": 8, "list_of_orders": [{"order": "parallel spins", "energy_meV_per_magnetic_atom": 0}, {"order": "spins opposed in none of the Co1–Co1 pairs at 2.89 Å, none of the Co1–Co2 pairs at 2.91 Å and all of the Co2–Co2 pairs at 2.94 Å", "energy_meV_per_magnetic_atom": 14.0}, {"order": "spins opposed in 1/3 of the Co1–Co1 pairs at 2.89 Å, 1/3 of the Co1–Co2 pairs at 2.91 Å and 1/3 of the Co2–Co2 pairs at 2.94 Å (1.0 μB on Co)", "energy_meV_per_magnetic_atom": 19.6}, {"order": "spins opposed in all of the Co1–Co1 pairs at 2.89 Å, none of the Co1–Co2 pairs at 2.91 Å and none of the Co2–Co2 pairs at 2.94 Å", "energy_meV_per_magnetic_atom": 28}]}, "ground_state": {"method": "r²SCAN", "program": "dft", "energy_above_hull_meV_per_atom": 44}, "notes_on_the_results": {"notes": ["By their coarse meshes of k-points, the list's energies can be several meV off.", "This is the lowest state found from 17 collinear starts. The list's distances and energies, per Co, are from rougher runs with fewer k-points, on the structure relaxed from parallel spins. With the two compared states relaxed and with the full k-points, the best other state (spins opposed in 1/3 of the Co1–Co1 pairs at 2.89 Å, 1/3 of Co1–Co2 at 2.91 Å and 1/3 of Co2–Co2 at 2.94 Å) lies 7.8 meV per Co higher. The list leaves out further states, from +36 up.", "The best other state, which lay at +19.6 meV per Co in the rougher runs, has relaxed into a structure that differs from the ground state's by a strain of up to 2.4%. A start with parallel spins that is relaxed from there reaches no clearly lower form."]}}